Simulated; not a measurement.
{"material": "ZrO2 with Y on 6.25% of the cation sites and Mo on 3.12% of the cation sites, stress-free", "wanted": "its permittivity, stiffness and piezoelectric constants", "series": ["Fluorite oxides with 2 Y on cation sites and 1 Mo on cation sites, in a cell of 32 formula units, stress-free: the host changes", "ZrO2 with 2 X on cation sites and 1 Mo on cation sites, in a cell of 32 formula units, stress-free: the element X changes", "ZrO2 with 2n Y on cation sites and n Mo on cation sites, in a cell of 32 formula units, stress-free: the number n changes"], "method": "Plane-wave PAW DFT in our DFT code, at 0 K, in a neutral periodic cell of 32 formula units, Zr29Y2MoO64, with a smooth cutoff centred at 570 eV (510 in HSE06). Structures were searched with the learned potential PET-MAD, and relaxed on the forces of r²SCAN+rVV10. The cations are in one fixed quasi-random arrangement. The search for the tetragonal phase leans against forms in which Hf and Zr lose their eighth bond, so such a form can lie lower. The cell's edges are relaxed and its angles held, but for the monoclinic one. Values in r²SCAN, PBEsol, LDA and HSE06 are each relaxed again in that functional, on its own lattice. Gaps are between the last filled and the first empty level on four k-points that include Γ, after a search for lower electronic states. Optical permittivities and Born charges are by perturbation theory, on k-points that our DFT code refines. The ions' harmonic response, the stiffness and the Berry phases are by finite differences on the k-point (¼, ¼, ¼), and in HSE06 on those four points.", "definitions": "Permittivities are relative and at fixed strain, stiffnesses are at fixed field, and piezoelectric constants are the proper ones. All are those of one domain, with no part from moving walls, hopping defects or a change of phase. Axes 1, 2 and 3 are x, y and z, which lie along or near each cell's a, b and c. In the polar phase a is the long axis, and c points along the polarisation as counted from the fluorite structure. The tetragonal phase has a cell like the fluorite's, and its fourfold axis is that of its largest shift, which is usually a. d33f is along c, with the plane across it clamped. A mean is a third of the trace. The effective polar frequency is that at which one vibration with all the Born charges' strength would give the ions' part of the permittivity. The shifts are means along axis 3, for a field or a strain along it, and linearity is tested only there. Coordinations are Hoppe's effective ones.", "known_errors": ["Mean errors of r²SCAN+rVV10 against measurements at room temperature, with marks that were set beforehand: monoclinic and polar fluorites' static permittivity, 17% on 4 values (mark 25%); bulk yttria-stabilised zirconia's static permittivity, 21% on 4 values (mark 20%) and 44% on 1 change with doping, which misses; doped tetragonal and cubic films' static permittivity, 41% on 6 values (mark 25%), which misses; yttria-stabilised zirconia's optical permittivity, 9% on 1 value (mark 10%).", "For HfO2 and its alloys alone, the sizes were off by these amounts: static permittivity −31 to +145% (8 values).", "For ZrO2 and its alloys alone, the sizes were off by these amounts: static permittivity −11 to +27% (6 values); optical permittivity +9% (1 value).", "Laboratories differ by up to about half on these permittivities. Stiffnesses, piezoelectric constants, strained films and uncompensated vacancies weren't checked against measurements.", "Against denser k-meshes, in one or two doped cells, the semilocal permittivities, stiffnesses and e33 moved by 0.2% at most, and the shears' e by under 2%, but the one k-point splits tetragonal HfO2's two equal principal values by up to 6%.", "In 16 polar cells VASP, along our DFT code's patterns of shifts, differed on average by 2.9% in the ions' part of ε33, 3.7% in e33 and 0.6% in C33.", "In 3 doped hafnias, the standard deviation between two or three quasi-random arrangements was 0 to 2% in the monoclinic phase's mean static permittivity, 1 to 5% in the polar one's, 18 to 39% in the tetragonal one's and 7 to 43% in e33.", "In 5 doped zirconias, the standard deviation between two or three quasi-random arrangements was 0 to 1% in the monoclinic phase's mean static permittivity, 1 to 10% in the polar one's, 2 to 7% in the tetragonal one's and 3 to 32% in e33."], "phases": {"polar orthorhombic (Pca2₁)": {"mean_static_permittivity": {"r²SCAN+rVV10": 26.5, "r²SCAN": 28.0, "PBEsol": 27.8, "LDA": 25.6, "HSE06": 26.3}, "static_permittivity_11_22_33": {"r²SCAN+rVV10": [22.0, 28.6, 29.0], "r²SCAN": [22.5, 30.4, 31.1], "PBEsol": [23.4, 30.7, 29.5], "LDA": [21.9, 28.1, 26.9], "HSE06": [21.6, 28.4, 28.9]}, "mean_optical_permittivity": {"r²SCAN+rVV10": 5.11, "r²SCAN": 5.08, "PBEsol": 5.59, "LDA": 5.58, "HSE06": 4.67}, "e33_C_per_m2": {"r²SCAN+rVV10": -1.88, "r²SCAN": -1.97, "PBEsol": -1.74, "LDA": -1.87, "HSE06": -1.59}, "e31_C_per_m2": {"r²SCAN+rVV10": -2.18, "r²SCAN": -2.91, "PBEsol": -1.99, "LDA": -1.43, "HSE06": -2.48}, "e32_C_per_m2": {"r²SCAN+rVV10": -2.15, "r²SCAN": -2.41, "PBEsol": -1.98, "LDA": -1.79, "HSE06": -2.04}, "e15_C_per_m2": {"r²SCAN+rVV10": -0.29, "r²SCAN": -0.4, "PBEsol": -0.28, "LDA": -0.18, "HSE06": -0.44}, "e24_C_per_m2": {"r²SCAN+rVV10": 0.77, "r²SCAN": 0.7, "PBEsol": 0.81, "LDA": 0.82, "HSE06": 0.53}, "d33_pm_per_V": {"r²SCAN+rVV10": -3.0, "r²SCAN": -2.7, "PBEsol": -2.8, "LDA": -3.7, "HSE06": -1.9}, "d31_pm_per_V": {"r²SCAN+rVV10": -4.3, "r²SCAN": -8.4, "PBEsol": -3.9, "LDA": -1.4, "HSE06": -7.6}, "d32_pm_per_V": {"r²SCAN+rVV10": -3.4, "r²SCAN": -3.6, "PBEsol": -3.2, "LDA": -3.0, "HSE06": -3.1}, "d15_pm_per_V": {"r²SCAN+rVV10": -3.5, "r²SCAN": -5.7, "PBEsol": -3.6, "LDA": -2.1, "HSE06": -6.8}, "d24_pm_per_V": {"r²SCAN+rVV10": 9.2, "r²SCAN": 8.4, "PBEsol": 10.3, "LDA": 9.9, "HSE06": 6.8}, "d33f_pm_per_V": {"r²SCAN+rVV10": -5.27, "r²SCAN": -5.62, "PBEsol": -5.0, "LDA": -5.22, "HSE06": -4.33}, "C11_C22_C33_GPa": {"r²SCAN+rVV10": [340, 367, 359], "r²SCAN": [292, 358, 358], "PBEsol": [333, 357, 350], "LDA": [380, 379, 360], "HSE06": [279, 365, 372]}, "C23_C13_C12_GPa": {"r²SCAN+rVV10": [118, 99, 129], "r²SCAN": [111, 79, 104], "PBEsol": [119, 102, 130], "LDA": [129, 123, 156], "HSE06": [115, 76, 98]}, "C44_C55_C66_GPa": {"r²SCAN+rVV10": [84, 82, 118], "r²SCAN": [81, 71, 111], "PBEsol": [78, 78, 113], "LDA": [84, 88, 124], "HSE06": [81, 65, 104]}, "Hill_bulk_and_shear_moduli_GPa": {"r²SCAN+rVV10": [195, 103], "r²SCAN": [174, 98], "PBEsol": [193, 98], "LDA": [214, 105], "HSE06": [173, 95]}, "gap_eV": {"r²SCAN+rVV10": 2.21, "r²SCAN": 2.25, "PBEsol": 1.93, "LDA": 1.92, "HSE06": 3.5}, "lattice_constants_A": {"r²SCAN+rVV10": [5.283, 5.074, 5.096], "r²SCAN": [5.301, 5.086, 5.111], "PBEsol": [5.267, 5.063, 5.084], "LDA": [5.221, 5.028, 5.043], "HSE06": [5.303, 5.075, 5.1]}, "what_explains_them_in_r²SCAN+rVV10": {"volume_per_cation_site_A3": 34.15, "density_g_per_cm3": 5.992, "by_element": {"Y": {"coordination": 6.7, "bond_A": 2.263, "bader_charge_e": 2.25, "mean_born_charge_e": 4.06, "shift_against_O_pm_per_MV_per_cm": 1.04, "shift_against_O_pm_per_percent_of_strain": -1.79}, "Zr": {"coordination": 6.7, "bond_A": 2.145, "bader_charge_e": 2.69, "mean_born_charge_e": 5.39, "shift_against_O_pm_per_MV_per_cm": 0.97, "shift_against_O_pm_per_percent_of_strain": -1.27}, "Mo": {"coordination": 5.8, "bond_A": 1.947, "bader_charge_e": 2.85, "mean_born_charge_e": 6.41, "shift_against_O_pm_per_MV_per_cm": 1.19, "shift_against_O_pm_per_percent_of_strain": -1.82}, "O": {"coordination": 3.3, "bond_A": 2.138, "bader_charge_e": -1.33, "mean_born_charge_e": -2.67}}, "largest_shear_stress_that_the_held_shape_leaves_GPa": 0.5, "anions'_mean_polar_shift_A": 0.282, "effective_polar_frequency_per_cm": 295, "ions'_part_of_the_permittivity_33": {"linear": 23.9, "between fields of ±1 MV/cm": 24.0}, "with_the_ions_clamped": {"e33_C_per_m2": 0.65, "C33_GPa": 419}, "ions'_part_of_e33_C_per_m2": {"linear": -2.54, "between strains of ±0.5%": -2.54}}}, "tetragonal (P4₂/nmc)": {"mean_static_permittivity": {"r²SCAN+rVV10": 38.1, "r²SCAN": 42.1, "PBEsol": 39.6, "LDA": 35.5, "HSE06": 39.5}, "static_permittivity's_principal_values": {"r²SCAN+rVV10": [21.9, 43.8, 48.7], "r²SCAN": [21.2, 50.5, 54.5], "PBEsol": [25.1, 42.0, 51.7], "LDA": [23.8, 40.7, 42.0], "HSE06": [21.8, 46.3, 50.5]}, "mean_optical_permittivity": {"r²SCAN+rVV10": 5.1, "r²SCAN": 5.06, "PBEsol": 5.59, "LDA": 5.6, "HSE06": 4.71}, "Hill_bulk_and_shear_moduli_GPa": {"r²SCAN+rVV10": [183, 66]}, "gap_eV": {"r²SCAN+rVV10": 2.78, "r²SCAN": 2.79, "PBEsol": 2.48, "LDA": 2.4, "HSE06": 4.03}, "lattice_constants_A": {"r²SCAN+rVV10": [5.192, 5.115, 5.096], "r²SCAN": [5.223, 5.123, 5.108], "PBEsol": [5.16, 5.108, 5.083], "LDA": [5.052, 5.108, 5.052], "HSE06": [5.199, 5.107, 5.092]}, "share_of_Hf_and_Zr_with_eight_bonds_of_those_that_vacancies_allow": {"r²SCAN+rVV10": 1.0, "r²SCAN": 0.97, "PBEsol": 1.0, "LDA": 1.0, "HSE06": 0.93}, "what_explains_them_in_r²SCAN+rVV10": {"volume_per_cation_site_A3": 33.83, "density_g_per_cm3": 6.048, "by_element": {"Y": {"coordination": 7.7, "bond_A": 2.309, "bader_charge_e": 2.26, "mean_born_charge_e": 4.03, "shift_against_O_pm_per_MV_per_cm": 1.43}, "Zr": {"coordination": 6.7, "bond_A": 2.156, "bader_charge_e": 2.7, "mean_born_charge_e": 5.46, "shift_against_O_pm_per_MV_per_cm": 1.73}, "Mo": {"coordination": 4.0, "bond_A": 1.8, "bader_charge_e": 2.81, "mean_born_charge_e": 5.79, "shift_against_O_pm_per_MV_per_cm": 1.2}, "O": {"coordination": 3.3, "bond_A": 2.141, "bader_charge_e": -1.34, "mean_born_charge_e": -2.69}}, "anions'_mean_tetragonal_shift_along_a_b_c_A": [0.23, 0.1, 0.02], "effective_polar_frequency_per_cm": 237, "ions'_part_of_the_permittivity_33": {"linear": 43.2, "between fields of ±1 MV/cm": 43.3}}}, "monoclinic (P2₁/c)": {"mean_static_permittivity": {"r²SCAN+rVV10": 20.5, "r²SCAN": 20.9, "PBEsol": 21.4, "LDA": 20.2, "HSE06": 20.2}, "static_permittivity's_principal_values": {"r²SCAN+rVV10": [16.4, 21.6, 23.5], "r²SCAN": [16.8, 21.9, 24.0], "PBEsol": [17.2, 22.3, 24.7], "LDA": [16.2, 21.1, 23.2], "HSE06": [16.5, 20.9, 23.1]}, "mean_optical_permittivity": {"r²SCAN+rVV10": 4.96, "r²SCAN": 4.91, "PBEsol": 5.39, "LDA": 5.39, "HSE06": 4.54}, "Hill_bulk_and_shear_moduli_GPa": {"r²SCAN+rVV10": [157, 89]}, "gap_eV": {"r²SCAN+rVV10": 2.18, "r²SCAN": 2.16, "PBEsol": 1.86, "LDA": 1.87, "HSE06": 3.33}, "lattice_constants_A": {"r²SCAN+rVV10": [5.295, 5.137, 5.242], "r²SCAN": [5.344, 5.164, 5.233], "PBEsol": [5.303, 5.138, 5.22], "LDA": [5.244, 5.094, 5.191], "HSE06": [5.342, 5.162, 5.203]}, "what_explains_them_in_r²SCAN+rVV10": {"angles_deg": [90.0, 90.0, 99.0], "volume_per_cation_site_A3": 35.2, "density_g_per_cm3": 5.812, "by_element": {"Y": {"coordination": 6.7, "bond_A": 2.254, "bader_charge_e": 2.24, "mean_born_charge_e": 3.99, "shift_against_O_pm_per_MV_per_cm": 0.49}, "Zr": {"coordination": 6.7, "bond_A": 2.142, "bader_charge_e": 2.68, "mean_born_charge_e": 5.32, "shift_against_O_pm_per_MV_per_cm": 0.6}, "Mo": {"coordination": 5.8, "bond_A": 1.948, "bader_charge_e": 2.84, "mean_born_charge_e": 6.36, "shift_against_O_pm_per_MV_per_cm": 0.6}, "O": {"coordination": 3.4, "bond_A": 2.137, "bader_charge_e": -1.33, "mean_born_charge_e": -2.64}}, "largest_shear_stress_that_the_held_shape_leaves_GPa": 0.6, "effective_polar_frequency_per_cm": 341, "ions'_part_of_the_permittivity_33": {"linear": 16.5, "between fields of ±1 MV/cm": 16.5}}}}, "changes": {"from": "ZrO2, stress-free", "the polar phase's mean static permittivity": {"r²SCAN+rVV10": 1.5, "r²SCAN": 2.2, "PBEsol": 1.4, "LDA": 1.1, "HSE06": 1.5, "methods_agree_on_the_sign": "yes"}, "the polar phase's e33, in C/m²": {"r²SCAN+rVV10": -0.22, "r²SCAN": -0.49, "PBEsol": -0.18, "LDA": -0.09, "HSE06": -0.18, "methods_agree_on_the_sign": "yes"}, "the polar phase's d33 with its plane clamped, in pm/V": {"r²SCAN+rVV10": -0.84, "r²SCAN": -1.72, "PBEsol": -0.71, "LDA": -0.46, "HSE06": -0.77, "methods_agree_on_the_sign": "yes"}, "the tetragonal phase's mean static permittivity": {"r²SCAN+rVV10": -10.6, "r²SCAN": -14.7, "PBEsol": -11.9, "LDA": -4.7, "HSE06": -12.8, "methods_agree_on_the_sign": "yes"}, "the monoclinic phase's mean static permittivity": {"r²SCAN+rVV10": 0.7, "r²SCAN": 0.8, "PBEsol": 0.8, "LDA": 0.7, "HSE06": 1.0, "methods_agree_on_the_sign": "yes"}}, "r²SCAN+rVV10_structure_of_the_polar_phase": {"cell_A": [[10.566, 0.0, 0.0], [0.0, 10.148, 0.0], [0.0, 0.0, 10.192]], "fractional_positions": {"Y": "0.9875 0.9922 0.9998; 0.4878 0.4959 0.4979", "Zr": "0.9840 0.9910 0.4998; 0.0157 0.7572 0.7482; 0.0140 0.7585 0.2518; 0.9854 0.4926 0.0000; 0.9868 0.4901 0.5000; 0.0182 0.2553 0.7459; 0.0175 0.2583 0.2495; 0.7655 0.9899 0.7512; 0.7657 0.9915 0.2519; 0.7375 0.7611 0.0081; 0.7323 0.7616 0.5017; 0.7650 0.4902 0.2497; 0.7298 0.2549 0.0019; 0.7382 0.2562 0.4970; 0.4841 0.9903 0.9989; 0.4848 0.9963 0.4993; 0.5086 0.7611 0.7450; 0.5148 0.7600 0.2494; 0.4834 0.4924 0.0014; 0.5132 0.2570 0.7516; 0.5147 0.2594 0.2514; 0.2633 0.9903 0.7499; 0.2649 0.9914 0.2492; 0.2337 0.7573 0.9987; 0.2331 0.7584 0.4981; 0.2664 0.4896 0.7502; 0.2656 0.4919 0.2495; 0.2334 0.2592 0.0028; 0.2378 0.2596 0.4996", "Mo": "0.7671 0.4889 0.7505", "O": "0.8626 0.8454 0.8703; 0.8821 0.8548 0.6241; 0.8661 0.8575 0.3767; 0.8764 0.8488 0.1300; 0.9290 0.5790 0.8081; 0.8103 0.5843 0.5859; 0.9288 0.5922 0.3259; 0.8166 0.5890 0.0686; 0.8516 0.3646 0.8657; 0.8867 0.3576 0.6251; 0.8678 0.3564 0.3736; 0.8844 0.3563 0.1200; 0.9269 0.0954 0.8116; 0.8157 0.0891 0.5682; 0.9331 0.0915 0.3214; 0.8105 0.0938 0.0764; 0.6162 0.8797 0.8743; 0.6332 0.9033 0.6247; 0.6162 0.8921 0.3763; 0.6323 0.8968 0.1252; 0.6915 0.6329 0.8139; 0.5704 0.6740 0.5752; 0.6810 0.6561 0.3249; 0.5698 0.6597 0.0680; 0.6165 0.3965 0.8714; 0.6518 0.3954 0.6357; 0.6232 0.3884 0.3719; 0.6324 0.3934 0.1234; 0.6781 0.1539 0.8250; 0.5654 0.1684 0.5684; 0.6810 0.1559 0.3224; 0.5622 0.1612 0.0689; 0.3640 0.8563 0.8736; 0.3835 0.8601 0.6242; 0.3652 0.8570 0.3746; 0.3860 0.8554 0.1227; 0.4359 0.5925 0.8205; 0.3115 0.5980 0.5786; 0.4289 0.5942 0.3077; 0.3153 0.5890 0.0653; 0.3666 0.3569 0.8764; 0.3818 0.3518 0.6288; 0.3643 0.3540 0.3711; 0.3829 0.3558 0.1245; 0.4332 0.0885 0.8184; 0.3162 0.0898 0.5687; 0.4342 0.0897 0.3192; 0.3167 0.0881 0.0682; 0.1203 0.8867 0.8681; 0.1321 0.8922 0.6229; 0.1140 0.8946 0.3740; 0.1391 0.8857 0.1283; 0.1759 0.6509 0.8233; 0.0608 0.6607 0.5678; 0.1797 0.6577 0.3220; 0.0622 0.6599 0.0689; 0.1112 0.3883 0.8751; 0.1356 0.3947 0.6240; 0.1162 0.3939 0.3754; 0.1332 0.4012 0.1243; 0.1821 0.1563 0.8227; 0.0680 0.1598 0.5697; 0.1841 0.1587 0.3211; 0.0724 0.1688 0.0772"}}, "run_times": ["one phase's search with PET-MAD, and its r²SCAN+rVV10 relaxations in our DFT code, 6 runs (96 atoms): 177 to 378 s each on 8 vCPUs (AMD EPYC, Intel Xeon).", "r²SCAN+rVV10 relaxations and responses to fields and strains, for 3 phases, in our DFT code (96 atoms): 3,332 s on 16 vCPUs (AMD EPYC).", "the phases relaxed again in r²SCAN, in our DFT code, with steps from PET-MAD (96 atoms): 568 s on 8 vCPUs (Intel Xeon).", "r²SCAN relaxations and responses to fields and strains, for 3 phases, in our DFT code (96 atoms): 2,696 s on 16 vCPUs (Intel Xeon).", "the phases relaxed again in PBEsol, in our DFT code, with steps from PET-MAD (96 atoms): 177 s on 8 vCPUs (AMD EPYC).", "PBEsol relaxations and responses to fields and strains, for 3 phases, in our DFT code (96 atoms): 1,273 s on 16 vCPUs (AMD EPYC).", "the phases relaxed again in LDA, in our DFT code, with steps from PET-MAD (96 atoms): 226 s on 8 vCPUs (AMD EPYC).", "LDA relaxations and responses to fields and strains, for 3 phases, in our DFT code (96 atoms): 1,085 s on 16 vCPUs (AMD EPYC).", "HSE06 relaxations and responses to fields and strains, for 3 phases, in our DFT code (96 atoms): 372 s on one H100."]}